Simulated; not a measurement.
{"formula": "TlHgPuBr6", "space_group": "P-31c", "property": "electric field gradients and quadrupole couplings", "method": {"name": "r²SCAN+U (U = 1 eV on Pu)", "program": "dft", "known_error": "These runs use the DFT code's usual PAW data, as the ground state did."}, "notes": ["The gradients are for atoms at rest. Vzz is the tensor's principal value of largest size. A coupling is the size of eQVzz/h, for the isotope's tabulated quadrupole moment Q (Stone, IAEA, INDC(NDS)-0833, 2021).", "Spin–orbit coupling is left out, which can move the gradients at and beside Tl, Hg and Pu. In our tests it moved some heavy elements' by next to nothing, and Bi's in Bi₂Se₃ by over half.", "We haven't compared a gradient at Tl and Hg with measurement, so the known error doesn't cover it.", "The remaining notes are on the crystal's structure and ground state.", "With spin–orbit coupling a gap in r²SCAN+U is usually too narrow, so it needn't be nearer the real one than the gap without.", "r²SCAN+U can choose the wrong magnetic order, or give one to a crystal that really has none."], "caution": "Some of these results are doubtful; see the notes after them.", "structure": {"cell": {"a": 7.377, "c": 14.291}, "sites": [["Tl", "2b", 0, 0, 0], ["Hg", "2c", "1/3", "2/3", 0.25], ["Pu", "2d", "2/3", "1/3", 0.25], ["Br", "12i", 0.0063, 0.3696, 0.1348]], "relaxed_in": "r²SCAN+U (U = 1 eV on Pu)", "starting_structure": "a calculated one from the Alexandria database"}, "values": {"sites": {"Tl": {"Vzz_1e21_V_per_m2": -1.27, "asymmetry": 0.62}, "Hg": {"Vzz_1e21_V_per_m2": 0.82, "asymmetry": 0.44, "Vzz_axis": "at right angles to c", "isotope": "201Hg", "quadrupole_coupling_size_MHz": 7.71, "highest_NQR_line_MHz": 3.98}, "Pu": {"Vzz_1e21_V_per_m2": null}, "Br": {"Vzz_1e21_V_per_m2": -15.6, "asymmetry": 0.82, "isotope": "79Br", "quadrupole_coupling_size_MHz": 117, "highest_NQR_line_MHz": 64.5}}}, "ground_state": {"method": "r²SCAN+U", "program": "dft", "energy_above_hull_meV_per_atom": 47, "magnetic_order": "ferromagnetic", "kind_of_order_is_decided_in_this_method": false}, "notes_on_the_results": {"notes": ["In 10²¹ V/m², Vzz comes out as +8.66 (asymmetry 0.52) at Pu. That isn't given as a value, since the f shell may be partly filled, and this calculation can't be relied on for which of its orbitals are filled.", "The gradients are those of the magnetic state, whose order, uneven filling of the orbitals or slight distortion can give a site a gradient or an asymmetry that the structure's symmetry forbids. Where it makes a site's atoms differ, the largest is given. Vzz runs from −15.6 to +15.2 at Br. An NQR line leaves out the hyperfine field of that order, which would split it.", "Where the asymmetry is near 1, Vzz's sign and axis say little.", "The remaining notes are on the crystal's structure and ground state.", "The ground state's moments on plutonium are the spins alone, without the orbital moments that spin–orbit coupling brings. The real moments on plutonium, and their order, may be quite different, or they may vanish.", "The magnetic order is undecided, since the lowest states are too close to rank with confidence. The spins lie 7.4 Å or more apart and hardly couple, so they would be paramagnetic at all but the lowest temperatures.", "An order of the f orbitals strains the crystal by up to 0.3% and shifts atoms by up to 0.03 Å, which is averaged out in the structure that is given.", "The electrons with a U may settle in several states, and this is the lowest that a search found in this cell."]}, "run_times": {"this_property": ["r²SCAN+U single point with electric field gradients (18 atoms, 60 k-points, spin-polarised): 6.6 min on 4 vCPUs (Intel Xeon)."]}}